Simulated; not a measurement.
{"formula": "Pd6PtAu", "space_group": "P4/mmm", "property": "magnetic ground state among collinear orders", "method": {"name": "r²SCAN", "program": "dft", "known_error": "On metals with no moment on V to Ni or in an f shell in our tests, it told rightly whether a magnet has a net moment or is an antiferromagnet in 4 of 7, gave moments to 7 of 18 that have no magnetic order, and made weak magnets' moments several times too large. Its competing phases and elements may have used any of our builds. Put on one zero, their energies agreed within 0.13 meV per atom in nine of ten, but about one magnetic run in fifty ended in another state."}, "notes": ["The moments are spins alone, and a site's is that within a sphere whose radius is about 0.4 of its atom's shortest bond.", "A label such as Pd1 counts that element's sites, in the structure's order.", "The values with spin–orbit coupling rest on a further run, with no atom moved and the spins started along c. All the others leave it out.", "The magnetic orders were compared without spin–orbit coupling, which is strong on Pt, and can change which is lowest."], "caution": "Some of these results are doubtful; see the notes after them.", "structure": {"cell": {"a": 3.94, "c": 7.888}, "sites": [["Pd", "1a", 0, 0, 0], ["Pd", "1b", 0, 0, 0.5], ["Pd", "4i", 0, 0.5, 0.2454], ["Pt", "1c", 0.5, 0.5, 0], ["Au", "1d", 0.5, 0.5, 0.5]], "relaxed_in": "r²SCAN", "starting_structure": "a calculated one from the Alexandria database"}, "values": {"magnetic_order": "ferromagnetic", "kind_of_order_is_decided_in_this_method": true, "net_moment_μB_per_formula_unit": 2.5, "magnetisation_T": 0.24, "site_moments_μB": {"Pd1": 0.34, "Pd2": 0.26, "Pd3": 0.37, "Pt": 0.5, "Au": 0.05}, "spin_polarisation_at_fermi_level_percent": -64, "with_spin_orbit": {"sizes_of_spin_moments_μB": {"Pd": 0.28, "Pt": 0.38}, "net_spin_moment_μB_per_formula_unit": 2.02}, "without_it_on_the_same_k_points": {"sizes_of_spin_moments_μB": {"Pd": 0.36, "Pt": 0.51}, "net_spin_moment_μB_per_formula_unit": 2.59}, "list_of_orders": [{"order": "parallel spins", "energy_meV_per_magnetic_atom": 0}, {"order": "no moments", "energy_meV_per_magnetic_atom": 9.6}]}, "ground_state": {"method": "r²SCAN", "program": "dft", "energy_above_hull_meV_per_atom": 7}, "notes_on_the_results": {"notes": ["By their coarse meshes of k-points, the list's energies can be several meV off.", "The polarisation is averaged over about 0.1 eV, and is negative since it favours the minority spin.", "DFT often gives a metal weak moments that the real one lacks, so this one's may not be real.", "This is the lowest state found from ten collinear starts. The list's distances and energies, per Pd or Pt atom, are from rougher runs with fewer k-points, on the structure relaxed from parallel spins. With the two compared states relaxed and with the full k-points, the best other state lies 7.7 meV per Pd or Pt atom higher."]}}